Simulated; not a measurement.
{"formula": "Ga2Sn2S5", "space_group": "Pna2_1", "property": "relaxed structure and ground state", "method": {"name": "r²SCAN+rVV10", "program": "dft", "spin_orbit_shift_from": {"band gap": "r²SCAN+rVV10+SOC", "formation energy": "r²SCAN+rVV10+SOC"}, "in_general": "The crystal is relaxed with density functional theory in a plane-wave PAW code, using r²SCAN+rVV10, with spin. That is r²SCAN, a meta-GGA functional, with the nonlocal rVV10 term for dispersion forces. DFT starts from a learned potential's guess (PET-MAD or PET-OMat) where that lies near the starting structure, and from the starting structure too where the guess goes far. A few collinear magnetic orders are tried wherever a moment survives, and the relaxation keeps the starting symmetry unless such an order lowers it. All this is at 0 K, for perfectly ordered crystals, without zero-point energy, spin–orbit coupling or a Hubbard U."}, "values": {"volume_Å3_per_atom": 23.42, "density_g_per_cm3": 4.23, "formation_energy_eV_per_atom": -0.699, "cohesive_energy_eV_per_atom": 3.85, "band_gap_eV": 1.84, "least_direct_gap_eV": 1.9, "formation_energy_with_spin_orbit_eV_per_atom": -0.693, "band_gap_with_spin_orbit_eV": 1.79, "magnetic_order": "none"}, "structure": {"cell": {"a": 12.406, "b": 6.248, "c": 10.877}, "sites": [["Ga", "4a", 0.1807, 0.1489, 0], ["Ga", "4a", 0.2314, 0.6413, 0.1682], ["Sn", "4a", 0.0216, 0.4447, 0.5255], ["Sn", "4a", 0.042, 0.053, 0.2999], ["S", "4a", 0.0033, 0.1404, 0.0589], ["S", "4a", 0.0588, 0.6427, 0.2453], ["S", "4a", 0.1727, 0.9679, 0.8168], ["S", "4a", 0.2132, 0.4894, 0.6461], ["S", "4a", 0.2271, 0.4941, 0.9786]], "relaxed_in": "r²SCAN+rVV10", "starting_structure": "a measured one from the Crystallography Open Database", "before_relaxation": {"space_group": "Pna2_1", "cell": {"a": 12.41, "b": 6.22, "c": 10.88}, "sites": [["Ga", "4a", 0.1804, 0.145, 0], ["Ga", "4a", 0.2321, 0.6374, 0.1695], ["Sn", "4a", 0.0212, 0.4455, 0.527], ["Sn", "4a", 0.0452, 0.0508, 0.3004], ["S", "4a", 0.0031, 0.138, 0.0578], ["S", "4a", 0.0595, 0.6377, 0.246], ["S", "4a", 0.1711, 0.964, 0.8156], ["S", "4a", 0.2142, 0.4879, 0.6471], ["S", "4a", 0.2271, 0.4934, 0.9778]]}}, "measured": ["Measured at an unlisted temperature: a = 12.410 Å, b = 6.220 Å and c = 10.880 Å (Acta Crystallographica C 39, 814, 1983; COD 2020143). The relaxed volume is 0.4% larger. In the measured cell, the relaxed fractional coordinates put every atom within 0.05 Å of its measured place."], "notes_on_the_results": {"notes": ["Relaxed Ga₂Sn₂S₅: space group Pna2_1, 36 atoms in the primitive cell, 23.42 Å³ per atom, 4.23 g/cm³", "Neighbours: Ga1 and Ga2 have 4 S at 2.24 to 2.30 Å [GaS₄ tetrahedron, angles 101 to 118°]. Sn1 has 5 S (3 at 2.64 to 2.73 and 2 at 3.15 to 3.32 Å) [1 more S at 3.69 Å]. Sn2 has 4 S (3 at 2.64 to 2.72 and 1 at 3.12 Å) [SnS₄, all to one side, with angles of 75 to 156°; 2 more S at 3.48 to 3.49 Å]. S1 and S2 have 1 Ga at 2.29 to 2.30 Å and 3 Sn (2 at 2.64 to 2.72 and 1 at 3.12 to 3.32 Å). S3 and S4 have 2 Ga at 2.28 to 2.29 Å (108 to 111° apart) and 1 Sn at 2.67 to 2.73 Å. S5 has 2 Ga at 2.24 and 2.26 Å (108° apart) and 1 Sn at 3.15 Å. The shortest Sn–Sn distance is 3.48 Å, Ga–Sn 3.54 Å and Ga–Ga 3.63 Å.", "Formation energy: −0.699 eV per atom, from α-Ga (space group Cmce), grey Sn (space group Fd-3m) and orthorhombic S₈ (space group Fddd).", "Magnetism: no moments survive from a start with parallel spins.", "Band gap (r²SCAN+rVV10): 1.84 eV, indirect, from a point near k = (0, 0.2, 0) to a point near k = (0.33, 0.33, 0). At their nearest, the two edges' k-points lie 0.21 Å⁻¹ apart. The least direct gap is 1.90 eV, at a point near k = (0, 0.28, 0). Here k is in the reciprocal axes of the conventional cell.", "Band gap in r²SCAN+rVV10, with spin–orbit coupling: 1.79 eV, against 1.84 eV without it. With it the least direct gap is 1.86 eV.", "In r²SCAN+rVV10 the coupling raises the formation energy by 0.006 eV per atom, to −0.693."]}, "run_times": {"this_calculation": ["The learned potential PET-MAD, first guess at the structure, which DFT may not use (36 atoms): 17 s on 4 vCPUs (AMD EPYC).", "r²SCAN+rVV10 single point, 2 runs (36 atoms): 18 s (12 k-points, spin-polarised) and 19 s (54 k-points) on 16 vCPUs (AMD EPYC).", "r²SCAN+rVV10 single point (36 atoms, 8 k-points): 31 s on 4 vCPUs (Intel Xeon).", "r²SCAN+rVV10 relaxation (36 atoms, 12 k-points, 7 steps): 21 s on 16 vCPUs (AMD EPYC).", "r²SCAN+rVV10 single point with band energies, 3 runs (36 atoms, 12 k-points): from 14 s (bands at 7 k-points) to 44 s (bands at 28 k-points) on 16 vCPUs, summing to 92 s.", "r²SCAN+rVV10+SOC single point with band energies (36 atoms, 8 k-points, bands at 13 k-points): 53 s on 16 vCPUs (AMD EPYC).", "Together these used 57 vCPU-minutes."]}}